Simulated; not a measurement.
{"formula": "V3O(PO4)3", "space_group": "P2_1/m", "property": "refractive index and optical absorption", "method": {"name": "r²SCAN+U by independent particles, moved to HSE06's gap, without excitons, local fields, phonons or spin–orbit coupling", "program": "dft", "known_error": "We have no test on magnets, and in our tests on 54 other crystals with direct gaps over 1.2 eV, it missed the refractive index measured below the gap by 3% on average."}, "notes": ["HSE06 can hold up moments and open a false gap in a compound that is really a metal, as many with one d electron or a mixed valence are.", "The onsets share the error of HSE06's gap. In our tests on seven magnetic oxides of Ti or V, HSE06's gap was 0.9 to 2.2 eV wider than the measured one.", "Coordinates of k are in the reciprocal axes of the conventional cell.", "The remaining notes are on the crystal's structure and ground state.", "In our tests on oxides, the gap in r²SCAN with a U missed measured ones by 0.5 eV on average, and was about as often too wide as too narrow.", "r²SCAN+U can choose the wrong magnetic order, or give one to a crystal that really has none."], "caution": "Some of these results are doubtful; see the notes after them.", "structure": {"cell": {"a": 7.542, "b": 6.31, "c": 10.158, "beta": 98.84}, "sites": [["V", "2a", 0, 0, 0], ["V", "2e", 0.2112, 0.25, 0.5529], ["V", "2e", 0.6419, 0.25, 0.8143], ["P", "2e", 0.267, 0.25, 0.2282], ["P", "2e", 0.2979, 0.25, 0.8727], ["P", "2e", 0.7872, 0.25, 0.5236], ["O", "2e", 0.0881, 0.25, 0.1302], ["O", "2e", 0.2202, 0.25, 0.3739], ["O", "2e", 0.3414, 0.25, 0.7267], ["O", "2e", 0.496, 0.25, 0.9454], ["O", "2e", 0.6696, 0.25, 0.6314], ["O", "2e", 0.864, 0.25, 0.9083], ["O", "2e", 0.9896, 0.25, 0.5926], ["O", "4f", 0.1976, 0.0507, 0.9], ["O", "4f", 0.2459, 0.552, 0.5614], ["O", "4f", 0.3733, 0.0536, 0.2069]], "relaxed_in": "r²SCAN+U (U = 1 eV on V)", "starting_structure": "a calculated one from the Materials Project"}, "values": {"refractive_index_at_long_wavelengths": 1.96, "electronic_permittivity": 3.83, "refractive_index_at_589_nm": 1.85, "refractive_index_at_589_nm_by_polarisation": {"nearly perpendicular to the ab plane": 1.55, "along b": 1.97, "at 6° from a": 2.02}, "birefringence_at_long_wavelengths": 0.072, "birefringence_at_589_nm": 0.463, "abbe_number": null, "onset_of_direct_absorption_at_1_per_μm_eV": 1.79, "onset_above_band_gap_eV": 0.07, "onset_of_direct_absorption_at_10_per_μm_eV": 2.05, "direct_absorption_at_589_nm_per_μm": 18, "efficiency_of_an_ideal_solar_cell_0.5_μm_thick_by_direct_absorption_percent": 23.2}, "ground_state": {"method": "r²SCAN+U", "program": "dft", "energy_above_hull_meV_per_atom": 48, "magnetic_order": "ferromagnetic", "kind_of_order_is_decided_in_this_method": false}, "notes_on_the_results": {"notes": ["Every transition is moved up by 1.27 eV, which makes the least direct gap 1.79 eV, as in HSE06. The band gap in HSE06 is 1.72 eV, and without phonons nothing is absorbed between the two.", "The transition across r²SCAN+U's least direct gap, at a point near k = (0.51, 0.35, −0.45), is forbidden or nearly so: its Kane energy 2|p|²/m is under 0.01 eV. No transition at that point up to 3.0 eV higher has a mean Kane energy of 1 eV.", "The polarisations' onsets lie close together: their spread, from where one reaches 1 per μm to where all do, is 0.03 eV.", "Up to 9 eV, the mean ε₂, smoothed by 0.1 eV, has 5 peaks, of which the lowest in energy and the most prominent are 1.4 at 2.1 eV, 1.1 at 2.7 eV, 2.8 at 5.2 eV and 2.8 at 7.6 eV.", "Light of 589 nm lies above the direct gap, so the index there is the real part of a complex one, which we haven't tested and which can change fast with the wavelength. The mean index rises by 0.0729 from 656 to 486 nm, for an Abbe number of 10.6, which doesn't count, since the crystal absorbs at or near those wavelengths.", "The mean indices, the absorption, its onsets and the efficiency are from n and k averaged over the three principal polarisations, whose permittivities are the eigenvalues of the complex tensor. The electronic permittivity is the mean of those eigenvalues in the static limit, and so needn't be the mean index squared. At 589 nm the three polarisations have indices of 1.55, 1.97 and 2.02, and coefficients 4πk/λ of 50, 2.9 and 2.5 per μm. Where the polarisations differ much, a real film or powder can be far from their mean, depending on its grains' size and orientation. Strong transitions at lower photon energies push at least one polarisation's ε₁ near or below zero there. Local fields and those transitions' lifetimes would move and weaken that resonance, so the values at this wavelength are only rough.", "Sunlight (AM1.5G) offers 21.9 mA/cm² above the band gap of 1.72 eV, of which a film 500 nm thick on a mirror, with no reflection at its front, absorbs 17.8 by direct transitions. With only the radiative loss of a perfect absorber with that gap, a film's efficiency would be 23.2%. That is as uncertain as the absorption near the edge.", "The shift exceeds the gap that it corrects, so the strength of the absorption near the edge is uncertain. Where that absorption is strong, the index is uncertain too, even at long wavelengths. In a magnet one shift for all transitions is crude, and those within an ion's own shell, which colour many such crystals, are missing.", "The remaining notes are on the crystal's structure and ground state.", "The magnetic order is undecided, since the lowest states are too close to rank with confidence."]}, "run_times": {"this_property": ["HSE06 single point with band energies (38 atoms, 18 k-points, bands at 8 k-points, spin-polarised): 2.4 min on 16 vCPUs (AMD EPYC).", "r²SCAN+U single point with independent-particle optics (38 atoms, 96 k-points, 48-point k-mesh for the optics, 272 bands, k·p interpolation between the k-points, spin-polarised): 1.7 min on 16 vCPUs (AMD EPYC).", "r²SCAN+U single point with independent-particle optics (38 atoms, 96 k-points, 1 k-point for the optics, 78 empty bands, spin-polarised): 3.2 min on 16 vCPUs (AMD EPYC).", "Together these used 2.0 vCPU-hours."]}}